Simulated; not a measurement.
{"formula": "Ba4AsPO", "space_group": "Cmcm", "property": "electric field gradients and quadrupole couplings", "method": {"name": "r²SCAN+rVV10", "program": "dft", "known_error": "In our tests on 74 crystals, 83 quadrupole couplings of various elements lay typically 10% from the measured ones, and within 25% four times in five, though small ones can be far off."}, "notes": ["The gradients are for atoms at rest. Vzz is the tensor's principal value of largest size. A coupling is the size of eQVzz/h, for the isotope's tabulated quadrupole moment Q (Stone, IAEA, INDC(NDS)-0833, 2021). A site's number counts its element's sites in the structure's order."], "caution": "The crystal's structure or ground state is in some doubt; see the notes after the results.", "values": {"sites": {"Ba1": {"Vzz_1e21_V_per_m2": -4.48, "asymmetry": 0.35, "isotope": "137Ba", "quadrupole_coupling_size_MHz": 25.6, "highest_NQR_line_MHz": 13.0}, "Ba2": {"Vzz_1e21_V_per_m2": -9.31, "asymmetry": 0.14, "isotope": "137Ba", "quadrupole_coupling_size_MHz": 53.1, "highest_NQR_line_MHz": 26.6}, "Ba3": {"Vzz_1e21_V_per_m2": -21.0, "asymmetry": 0.06, "isotope": "137Ba", "quadrupole_coupling_size_MHz": 120, "highest_NQR_line_MHz": 60.0}, "As": {"Vzz_1e21_V_per_m2": -6.82, "asymmetry": 0.16, "Vzz_axis": "along b (towards a neighbouring Ba)", "isotope": "75As", "quadrupole_coupling_size_MHz": 51.3, "highest_NQR_line_MHz": 25.8}, "P": {"Vzz_1e21_V_per_m2": -3.0, "asymmetry": 0.16}, "O": {"Vzz_1e21_V_per_m2": 5.18, "asymmetry": 0.0, "isotope": "17O", "quadrupole_coupling_size_MHz": 3.2, "highest_NQR_line_MHz": 0.961}}}, "structure": {"cell": {"a": 7.232, "b": 17.072, "c": 7.236}, "sites": [["Ba", "4c", 0, 0.0708, 0.25], ["Ba", "4c", 0, 0.4232, 0.25], ["Ba", "8d", 0.25, 0.25, 0], ["As", "4c", 0, 0.6135, 0.25], ["P", "4c", 0, 0.8847, 0.25], ["O", "4c", 0, 0.2551, 0.25]], "relaxed_in": "r²SCAN+rVV10", "starting_structure": "a calculated one from the Alexandria database"}, "ground_state": {"method": "r²SCAN+rVV10", "program": "dft", "energy_above_hull_meV_per_atom": 8, "magnetic_order": "none"}, "notes_on_the_results": {"notes": ["By Löwdin's projections, As's p orbital along the axis of Vzz holds 1.39 electrons, and the two across it 1.33 each on average. These counts move charge from anions to cations, so they compare only between sites with like neighbours, and to about 0.03 electron. In our tests an imbalance of under 0.2 electron followed the gradient poorly.", "The remaining notes are on the crystal's structure and ground state.", "At its size, the gap in r²SCAN+rVV10 is typically 20 to 40% too narrow, by our tests, and can be under half the real one."]}, "run_times": {"this_property": ["r²SCAN+rVV10 single point with electric field gradients (14 atoms, 90 k-points): 32 s on 4 vCPUs (AMD EPYC).", "r²SCAN+rVV10 single point (14 atoms, 90 k-points): 34 s on 4 vCPUs (AMD EPYC).", "Together these used 4.4 vCPU-minutes."]}}